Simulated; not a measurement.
{"formula": "HfZrGe2O8", "space_group": "I-4m2", "property": "Seebeck coefficient against doping and temperature", "of": {"carriers": "electrons"}, "method": {"name": "Boltzmann equation at a constant relaxation time, on r²SCAN's bands with spin–orbit coupling", "program": "The DFT code and BoltzTraP2 26.3.1", "known_error": "In our only tests with gaps over 1 eV in r²SCAN, on three oxides and TiCoSb, whose gaps reach 2.2 eV, it fell short of all 14 measured coefficients, typically by a third."}, "notes": ["BoltzTraP2 interpolated the bands from 115 k-points that symmetry leaves distinct, and misses further points near the edges by about 2 meV.", "Each mass is that of one parabolic band with as many electrons and the same conductivity or Seebeck coefficient.", "The values without an axis are for grains of all orientations side by side.", "While one sign of carrier conducts, the coefficient depends on how the relaxation time changes with energy, and not on its length. The second set of values has scattering in proportion to the density of states, which in doped crystals missed measurements by more, nearly always falling short, and sometimes had the wrong sign.", "Doping only moves the Fermi level in the static crystal's bands, which is crude at 10²¹ per cm³. Phonon drag and polarons are left out, and whether the crystal can be so doped or so heated isn't calculated.", "The remaining notes are on the crystal's structure and ground state.", "The gap in r²SCAN is typically 20 to 30% too narrow, by our tests."], "structure": {"cell": {"a": 6.692, "c": 6.266}, "sites": [["Hf", "2a", 0, 0, 0], ["Zr", "2c", 0, 0.5, 0.25], ["Ge", "2b", 0, 0, 0.5], ["Ge", "2d", 0, 0.5, 0.75], ["O", "8i", 0.1867, 0, 0.6937], ["O", "8i", 0.3117, 0, 0.0579]], "relaxed_in": "r²SCAN", "starting_structure": "a calculated one from the Alexandria database"}, "values": {"net_doping_per_cm3": [1e+18, 1e+19, 1e+20, 1e+21], "seebeck_coefficient_microvolt_per_K": {"300 K": [-418, -226, -77, -45], "600 K": [-514, -318, -145, -77], "900 K": [-588, -392, -212, -110]}, "seebeck_coefficient_with_scattering_by_density_of_states_microvolt_per_K": {"300 K": [-364, -178, -43, 71], "600 K": [-454, -259, -87, 46], "900 K": [-511, -314, -129, 18]}, "seebeck_coefficient_by_axis_microvolt_per_K": {"a": {"300 K": [-416, -225, -75, -54], "600 K": [-511, -316, -143, -90], "900 K": [-590, -393, -215, -125]}, "c": {"300 K": [-420, -229, -80, -33], "600 K": [-517, -322, -147, -61], "900 K": [-587, -390, -208, -90]}}, "conductivity_over_relaxation_time_1e18_per_ohm_m_s": {"300 K": [0.049, 0.49, 4.4, 26], "600 K": [0.045, 0.44, 4.1, 23], "900 K": [0.037, 0.37, 3.4, 20]}, "conductivity_over_relaxation_time_by_axis_1e18_per_ohm_m_s": {"a": {"300 K": [0.042, 0.42, 3.7, 21], "600 K": [0.038, 0.37, 3.4, 19], "900 K": [0.031, 0.31, 2.8, 17]}, "c": {"300 K": [0.063, 0.63, 5.9, 35], "600 K": [0.059, 0.59, 5.5, 30], "900 K": [0.049, 0.49, 4.5, 25]}}, "fermi_level_above_the_conduction_band_bottom_eV": {"300 K": [-0.06, 0.01, 0.13, 0.4], "600 K": [-0.18, -0.06, 0.1, 0.37], "900 K": [-0.33, -0.15, 0.05, 0.32]}, "conductivity_mass_in_electron_masses": {"300 K": [0.57, 0.58, 0.64, 1.1], "600 K": [0.63, 0.63, 0.69, 1.2], "900 K": [0.76, 0.77, 0.84, 1.4]}, "seebeck_mass_in_electron_masses": {"300 K": [0.55, 0.56, 0.58, 1.5], "600 K": [0.59, 0.59, 0.63, 1.3], "900 K": [0.7, 0.7, 0.76, 1.3]}, "highest_power_factor_over_relaxation_time_1e10_W_per_m_K2_s": {"300 K": 5.1, "600 K": 14, "900 K": 24}, "doping_at_that_power_factor_per_cm3": {"300 K": 1e+21, "600 K": 1e+21, "900 K": 1e+21}, "seebeck_coefficient_at_that_power_factor_microvolt_per_K": {"300 K": -45, "600 K": -77, "900 K": -110}, "with_a_coefficient_of_at_least_100_microvolt_per_K": {"highest_power_factor_over_relaxation_time_1e10_W_per_m_K2_s": {"300 K": 3.0, "600 K": 9.1}, "doping_at_that_power_factor_per_cm3": {"300 K": 3e+19, "600 K": 3e+20}, "seebeck_coefficient_at_that_power_factor_microvolt_per_K": {"300 K": -137, "600 K": -101}}, "gap_of_these_bands_eV": 5.1}, "ground_state": {"method": "r²SCAN", "program": "dft", "energy_above_hull_meV_per_atom": 21, "magnetic_order": "none"}, "notes_on_the_results": {"notes": ["The bands have a gap of 5.10 eV, against a gap of 5.10 eV without spin–orbit coupling.", "Within 0.3 eV of their bottom, the conduction bands have minima at Γ (one valley).", "The highest power factor is sought among the dopings of 10¹⁷ to 10²¹ per cm³ that give the coefficient the carriers' own sign, and leave the Fermi level within 0.5 eV of the gap. At 300, 600 and 900 K it is still rising at one of those limits. At 300 and 600 K its coefficient is under 100 μV/K in size, so the carriers' own conduction of heat would leave a poor thermoelectric."]}, "run_times": {"this_property": ["r²SCAN+SOC single point with band energies, 3 runs (12 atoms, 4×4×4 k-mesh): from 16 s (bands at 16 k-points) to 34 s (bands at 95 k-points) on 16 vCPUs (Intel Xeon), summing to 73 s.", "BoltzTraP2, band interpolation and Boltzmann transport (12 atoms, 24 bands, 115 irreducible k-points): 10 s on 4 vCPUs (AMD EPYC).", "BoltzTraP2, band interpolation and search for valleys (12 atoms, 24 bands, 115 irreducible k-points): 4 s on 4 vCPUs (AMD EPYC).", "Together these used 20 vCPU-minutes."]}}